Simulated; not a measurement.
{"formula": "Er3Pd20P6", "space_group": "Fm-3m", "property": "optical response and colour of a metal", "method": {"name": "r²SCAN", "program": "our DFT code", "known_error": "In our tests on 21 metals, its reflectance near 633 nm missed the measured one by 4 percentage points in the median, but by 19 to 28 in copper, TiN and AuAl₂, and in an earlier test by 38 in VN."}, "notes": ["The spectrum is that of independent particles, without local fields or spin–orbit coupling. The free electrons' damping isn't calculated, but taken as 0.1 eV. The transitions between bands are smeared by 0.1 eV, and their lifetimes, which would smooth peaks and dips, are left out.", "A reflectance is a flat surface's at normal incidence, and the colour is that of its mirror reflection in daylight. They and ε are means over polarisations. The film is free-standing and has that mean ε, and the sunlight is AM1.5G. The sphere is far smaller than the wavelength, and a value for a range is a mean over photon energy. The dip is the lowest clear local minimum from 390 to 750 nm, and its place is only rough.", "The 4f electrons of Er are held in the core, so every transition from or to them is missing.", "The lowest plasmon is taken as the first energy at which ε₁ rises through zero with an ε₂ under 2, or under 5 if that zero is sharp. The strongest peak of energy loss can lie far higher. Over 8 eV ε₁ often grazes zero, so the plasmon can be many eV wide, and another zero could have counted. Its energy hasn't been tested against measurement.", "The remaining notes are on the crystal's structure and ground state.", "Er is calculated as trivalent, with its 4f electrons held in the core, so their moment and levels are left out. Its PAW file is pslibrary's, regenerated with an added f projector that was set by agreement with VASP."], "values": {"unscreened_plasma_energy_of_free_electrons_eV": 2.82, "lowest_plasmon_eV": 16.75, "interband_onset_eV": null, "reflectance_percent": {"450 nm": 41, "550 nm": 46, "633 nm": 51, "650 nm": 52}, "permittivity_at_633_nm": {"ε1": -2.3, "ε2": 14}, "dip_in_reflectance": {"wavelength_nm": 410, "reflectance_percent": 39}, "interband_ε2": {"0.5 eV": 46, "0.75 eV": 46, "1 eV": 42, "1.25 eV": 28, "1.5 eV": 24, "2 eV": 13, "3 eV": 11, "5 eV": 6.6}, "plasmonic_quality_−ε1/ε2_at_633_nm": 0.17, "colour_CIELAB": {"L*": 74, "a*": 3, "b*": 6, "C*": 7}, "sunlight_absorbed_by_an_opaque_piece_percent": 45, "daylight_through_a_10_nm_film_percent": 35, "absorption_of_a_small_sphere_in_water_um2_per_um3": {"400 to 700 nm": 19, "700 to 1350 nm": 5.8}, "mean_interband_ε2_from_800_to_2500_nm": 37}, "structure": {"cell": {"a": 12.151}, "sites": [["Er", "4a", 0, 0, 0], ["Er", "8c", 0.25, 0.25, 0.25], ["Pd", "32f", 0.3838, 0.3838, 0.3838], ["Pd", "48h", 0, 0.1726, 0.1726], ["P", "24e", 0.2632, 0, 0]], "relaxed_in": "r²SCAN", "starting_structure": "a calculated one from the Materials Project"}, "ground_state": {"method": "r²SCAN", "program": "our DFT code", "energy_above_hull_meV_per_atom": 0, "magnetic_order_without_4f_moments": "none"}, "notes_on_the_results": {"notes": ["The mean ε₁ first rises through zero at 0.67 eV, but with an ε₂ of 47 that is too damped to count as a plasmon. The lowest zero that is sharp, or has little loss, is the plasmon at 16.75 eV.", "Up to 8 eV, the mean ε₂ of the transitions between bands has a local peak of 6.2 at 6.6 eV. It is already over 1 at 0.3 eV, the lowest energy that is looked at, so no onset is given. A clear window, in which it stays under 1 just above the plasmon, is looked for only where the plasmon lies under 5 eV.", "The absorption of a small sphere of it in water has no strong, clear peak between 0.5 and 5 eV, but rises to 59 μm² per μm³ by 5 eV. The sphere's plasmon needs ε₁ near −3.5 and a small ε₂."]}, "run_times": {"this_property": ["Our DFT code, r²SCAN single point with independent-particle optics (29 atoms, 5×5×5 k-mesh, 463 bands, k·p interpolation between the k-points): 5.2 min on 4 vCPUs (Intel Xeon)."]}}